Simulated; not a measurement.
{"formula": "C21H40N8O11", "space_group": "P1", "property": "electric field gradients and quadrupole couplings", "method": {"name": "r²SCAN+rVV10", "program": "dft", "known_error": "In our tests on 74 crystals, 83 quadrupole couplings of various elements lay typically 10% from the measured ones, and within 25% four times in five, though small ones can be far off."}, "notes": ["The gradients are for atoms at rest. Vzz is the tensor's principal value of largest size. A coupling is the size of eQVzz/h, for the isotope's tabulated quadrupole moment Q (Stone, IAEA, INDC(NDS)-0833, 2021). A site's number counts its element's sites in the structure's order.", "Our tests had no ²H, and no ¹⁴N in a molecule. Where water or a CH₃, NH₃ or NH₄ group turns, a measured coupling is an average, and can be far smaller.", "The remaining notes are on the crystal's structure and ground state.", "In a crystal of molecules, the gap in r²SCAN+rVV10 was typically 35 to 45% narrower than by G₀W₀ in our tests."], "caution": "Some of these results are doubtful; see the notes after them.", "values": {"sites": {"C1": {"Vzz_1e21_V_per_m2": 0.77, "asymmetry": 0.84}, "C2": {"Vzz_1e21_V_per_m2": 2.33, "asymmetry": 0.38}, "C3": {"Vzz_1e21_V_per_m2": 3.84, "asymmetry": 0.44}, "C4": {"Vzz_1e21_V_per_m2": 0.97, "asymmetry": 0.11}, "C5": {"Vzz_1e21_V_per_m2": 3.65, "asymmetry": 0.47}, "C6": {"Vzz_1e21_V_per_m2": 1.27, "asymmetry": 0.64}, "C7": {"Vzz_1e21_V_per_m2": 3.95, "asymmetry": 0.4}, "C8": {"Vzz_1e21_V_per_m2": 2.81, "asymmetry": 0.38}, "C9": {"Vzz_1e21_V_per_m2": 2.43, "asymmetry": 0.79}, "C10": {"Vzz_1e21_V_per_m2": 3.99, "asymmetry": 0.32}, "C11": {"Vzz_1e21_V_per_m2": -1.16, "asymmetry": 0.9}, "C12": {"Vzz_1e21_V_per_m2": 3.71, "asymmetry": 0.4}, "C13": {"Vzz_1e21_V_per_m2": 0.84, "asymmetry": 0.85}, "C14": {"Vzz_1e21_V_per_m2": 2.89, "asymmetry": 0.46}, "C15": {"Vzz_1e21_V_per_m2": 3.54, "asymmetry": 0.22}, "C16": {"Vzz_1e21_V_per_m2": 3.31, "asymmetry": 0.46}, "C17": {"Vzz_1e21_V_per_m2": 1.26, "asymmetry": 0.16}, "C18": {"Vzz_1e21_V_per_m2": 1.23, "asymmetry": 0.27}, "C19": {"Vzz_1e21_V_per_m2": 2.7, "asymmetry": 0.7}, "C20": {"Vzz_1e21_V_per_m2": 3.91, "asymmetry": 0.41}, "C21": {"Vzz_1e21_V_per_m2": 4.1, "asymmetry": 0.34}, "H1": {"Vzz_1e21_V_per_m2": 3.45, "asymmetry": 0.16, "isotope": "2H", "quadrupole_coupling_size_MHz": 0.238, "highest_NQR_line_MHz": 0.188}, "H2": {"Vzz_1e21_V_per_m2": 2.81, "asymmetry": 0.23, "isotope": "2H", "quadrupole_coupling_size_MHz": 0.194, "highest_NQR_line_MHz": 0.157}, "H3": {"Vzz_1e21_V_per_m2": 2.74, "asymmetry": 0.04, "isotope": "2H", "quadrupole_coupling_size_MHz": 0.189, "highest_NQR_line_MHz": 0.144}, "H4": {"Vzz_1e21_V_per_m2": 3.76, "asymmetry": 0.13, "isotope": "2H", "quadrupole_coupling_size_MHz": 0.26, "highest_NQR_line_MHz": 0.203}, "H5": {"Vzz_1e21_V_per_m2": 2.6, "asymmetry": 0.07, "isotope": "2H", "quadrupole_coupling_size_MHz": 0.18, "highest_NQR_line_MHz": 0.138}, "H6": {"Vzz_1e21_V_per_m2": 2.98, "asymmetry": 0.18, "isotope": "2H", "quadrupole_coupling_size_MHz": 0.206, "highest_NQR_line_MHz": 0.163}, "H7": {"Vzz_1e21_V_per_m2": 2.74, "asymmetry": 0.06, "isotope": "2H", "quadrupole_coupling_size_MHz": 0.189, "highest_NQR_line_MHz": 0.145}, "H8": {"Vzz_1e21_V_per_m2": 2.74, "asymmetry": 0.03, "isotope": "2H", "quadrupole_coupling_size_MHz": 0.189, "highest_NQR_line_MHz": 0.143}, "H9": {"Vzz_1e21_V_per_m2": 2.83, "asymmetry": 0.01, "isotope": "2H", "quadrupole_coupling_size_MHz": 0.196, "highest_NQR_line_MHz": 0.147}, "H10": {"Vzz_1e21_V_per_m2": 2.6, "asymmetry": 0.04, "isotope": "2H", "quadrupole_coupling_size_MHz": 0.18, "highest_NQR_line_MHz": 0.137}, "H11": {"Vzz_1e21_V_per_m2": 2.63, "asymmetry": 0.04, "isotope": "2H", "quadrupole_coupling_size_MHz": 0.182, "highest_NQR_line_MHz": 0.138}, "H12": {"Vzz_1e21_V_per_m2": 2.77, "asymmetry": 0.02, "isotope": "2H", "quadrupole_coupling_size_MHz": 0.191, "highest_NQR_line_MHz": 0.144}, "H13": {"Vzz_1e21_V_per_m2": 2.68, "asymmetry": 0.06, "isotope": "2H", "quadrupole_coupling_size_MHz": 0.185, "highest_NQR_line_MHz": 0.141}, "H14": {"Vzz_1e21_V_per_m2": 3.66, "asymmetry": 0.13, "isotope": "2H", "quadrupole_coupling_size_MHz": 0.253, "highest_NQR_line_MHz": 0.198}, "H15": {"Vzz_1e21_V_per_m2": 2.69, "asymmetry": 0.18, "isotope": "2H", "quadrupole_coupling_size_MHz": 0.186, "highest_NQR_line_MHz": 0.148}, "H16": {"Vzz_1e21_V_per_m2": 2.76, "asymmetry": 0.01, "isotope": "2H", "quadrupole_coupling_size_MHz": 0.191, "highest_NQR_line_MHz": 0.144}, "H17": {"Vzz_1e21_V_per_m2": 2.72, "asymmetry": 0.02, "isotope": "2H", "quadrupole_coupling_size_MHz": 0.188, "highest_NQR_line_MHz": 0.141}, "H18": {"Vzz_1e21_V_per_m2": 2.82, "asymmetry": 0.02, "isotope": "2H", "quadrupole_coupling_size_MHz": 0.195, "highest_NQR_line_MHz": 0.147}, "H19": {"Vzz_1e21_V_per_m2": 3.3, "asymmetry": 0.18, "isotope": "2H", "quadrupole_coupling_size_MHz": 0.228, "highest_NQR_line_MHz": 0.181}, "H20": {"Vzz_1e21_V_per_m2": 3.0, "asymmetry": 0.19, "isotope": "2H", "quadrupole_coupling_size_MHz": 0.207, "highest_NQR_line_MHz": 0.165}, "H21": {"Vzz_1e21_V_per_m2": 2.95, "asymmetry": 0.18, "isotope": "2H", "quadrupole_coupling_size_MHz": 0.204, "highest_NQR_line_MHz": 0.162}, "H22": {"Vzz_1e21_V_per_m2": 2.69, "asymmetry": 0.05, "isotope": "2H", "quadrupole_coupling_size_MHz": 0.186, "highest_NQR_line_MHz": 0.142}, "H23": {"Vzz_1e21_V_per_m2": 3.06, "asymmetry": 0.19, "isotope": "2H", "quadrupole_coupling_size_MHz": 0.211, "highest_NQR_line_MHz": 0.168}, "H24": {"Vzz_1e21_V_per_m2": 2.81, "asymmetry": 0.03, "isotope": "2H", "quadrupole_coupling_size_MHz": 0.194, "highest_NQR_line_MHz": 0.147}, "H25": {"Vzz_1e21_V_per_m2": 2.63, "asymmetry": 0.09, "isotope": "2H", "quadrupole_coupling_size_MHz": 0.182, "highest_NQR_line_MHz": 0.14}, "H26": {"Vzz_1e21_V_per_m2": 2.68, "asymmetry": 0.04, "isotope": "2H", "quadrupole_coupling_size_MHz": 0.185, "highest_NQR_line_MHz": 0.141}, "H27": {"Vzz_1e21_V_per_m2": 2.77, "asymmetry": 0.04, "isotope": "2H", "quadrupole_coupling_size_MHz": 0.191, "highest_NQR_line_MHz": 0.145}, "H28": {"Vzz_1e21_V_per_m2": 3.88, "asymmetry": 0.11, "isotope": "2H", "quadrupole_coupling_size_MHz": 0.268, "highest_NQR_line_MHz": 0.208}, "H29": {"Vzz_1e21_V_per_m2": 2.69, "asymmetry": 0.06, "isotope": "2H", "quadrupole_coupling_size_MHz": 0.186, "highest_NQR_line_MHz": 0.142}, "H30": {"Vzz_1e21_V_per_m2": 2.8, "asymmetry": 0.04, "isotope": "2H", "quadrupole_coupling_size_MHz": 0.194, "highest_NQR_line_MHz": 0.147}, "H31": {"Vzz_1e21_V_per_m2": 2.84, "asymmetry": 0.03, "isotope": "2H", "quadrupole_coupling_size_MHz": 0.196, "highest_NQR_line_MHz": 0.149}, "H32": {"Vzz_1e21_V_per_m2": 2.76, "asymmetry": 0.04, "isotope": "2H", "quadrupole_coupling_size_MHz": 0.19, "highest_NQR_line_MHz": 0.145}, "H33": {"Vzz_1e21_V_per_m2": 3.61, "asymmetry": 0.12, "isotope": "2H", "quadrupole_coupling_size_MHz": 0.249, "highest_NQR_line_MHz": 0.194}, "H34": {"Vzz_1e21_V_per_m2": 2.82, "asymmetry": 0.06, "isotope": "2H", "quadrupole_coupling_size_MHz": 0.195, "highest_NQR_line_MHz": 0.149}, "H35": {"Vzz_1e21_V_per_m2": 3.31, "asymmetry": 0.14, "isotope": "2H", "quadrupole_coupling_size_MHz": 0.229, "highest_NQR_line_MHz": 0.179}, "H36": {"Vzz_1e21_V_per_m2": 2.63, "asymmetry": 0.06, "isotope": "2H", "quadrupole_coupling_size_MHz": 0.182, "highest_NQR_line_MHz": 0.139}, "H37": {"Vzz_1e21_V_per_m2": 2.7, "asymmetry": 0.06, "isotope": "2H", "quadrupole_coupling_size_MHz": 0.187, "highest_NQR_line_MHz": 0.143}, "H38": {"Vzz_1e21_V_per_m2": 2.97, "asymmetry": 0.22, "isotope": "2H", "quadrupole_coupling_size_MHz": 0.205, "highest_NQR_line_MHz": 0.165}, "H39": {"Vzz_1e21_V_per_m2": 3.72, "asymmetry": 0.11, "isotope": "2H", "quadrupole_coupling_size_MHz": 0.257, "highest_NQR_line_MHz": 0.2}, "H40": {"Vzz_1e21_V_per_m2": 3.82, "asymmetry": 0.12, "isotope": "2H", "quadrupole_coupling_size_MHz": 0.264, "highest_NQR_line_MHz": 0.206}, "O1": {"Vzz_1e21_V_per_m2": -14.8, "asymmetry": 0.75, "isotope": "17O", "quadrupole_coupling_size_MHz": 9.19, "highest_NQR_line_MHz": 2.53}, "O2": {"Vzz_1e21_V_per_m2": -13.9, "asymmetry": 0.29, "isotope": "17O", "quadrupole_coupling_size_MHz": 8.57, "highest_NQR_line_MHz": 2.53}, "O3": {"Vzz_1e21_V_per_m2": -13.1, "asymmetry": 0.61, "isotope": "17O", "quadrupole_coupling_size_MHz": 8.09, "highest_NQR_line_MHz": 2.28}, "O4": {"Vzz_1e21_V_per_m2": -13.8, "asymmetry": 0.41, "isotope": "17O", "quadrupole_coupling_size_MHz": 8.55, "highest_NQR_line_MHz": 2.49}, "O5": {"Vzz_1e21_V_per_m2": -13.5, "asymmetry": 0.51, "isotope": "17O", "quadrupole_coupling_size_MHz": 8.33, "highest_NQR_line_MHz": 2.39}, "O6": {"Vzz_1e21_V_per_m2": -14.5, "asymmetry": 0.34, "isotope": "17O", "quadrupole_coupling_size_MHz": 8.96, "highest_NQR_line_MHz": 2.63}, "O7": {"Vzz_1e21_V_per_m2": -14.2, "asymmetry": 0.37, "isotope": "17O", "quadrupole_coupling_size_MHz": 8.77, "highest_NQR_line_MHz": 2.57}, "O8": {"Vzz_1e21_V_per_m2": -13.6, "asymmetry": 0.52, "isotope": "17O", "quadrupole_coupling_size_MHz": 8.42, "highest_NQR_line_MHz": 2.41}, "O9": {"Vzz_1e21_V_per_m2": -14.2, "asymmetry": 0.45, "isotope": "17O", "quadrupole_coupling_size_MHz": 8.79, "highest_NQR_line_MHz": 2.54}, "O10": {"Vzz_1e21_V_per_m2": -13.8, "asymmetry": 0.8, "isotope": "17O", "quadrupole_coupling_size_MHz": 8.55, "highest_NQR_line_MHz": 2.34}, "O11": {"Vzz_1e21_V_per_m2": -13.6, "asymmetry": 0.82, "isotope": "17O", "quadrupole_coupling_size_MHz": 8.43, "highest_NQR_line_MHz": 2.29}, "N1": {"Vzz_1e21_V_per_m2": -7.38, "asymmetry": 0.36, "Vzz_axis": "at 88° to the line to its nearest atom, an H", "isotope": "14N", "quadrupole_coupling_size_MHz": 3.65, "highest_NQR_line_MHz": 3.06}, "N2": {"Vzz_1e21_V_per_m2": -6.07, "asymmetry": 0.37, "Vzz_axis": "at 85° to the line to its nearest atom, an H", "isotope": "14N", "quadrupole_coupling_size_MHz": 3.0, "highest_NQR_line_MHz": 2.52}, "N3": {"Vzz_1e21_V_per_m2": -7.34, "asymmetry": 0.49, "Vzz_axis": "at 89° to the line to its nearest atom, an H", "isotope": "14N", "quadrupole_coupling_size_MHz": 3.63, "highest_NQR_line_MHz": 3.17}, "N4": {"Vzz_1e21_V_per_m2": -5.97, "asymmetry": 0.35, "Vzz_axis": "at 87° to the line to its nearest atom, an H", "isotope": "14N", "quadrupole_coupling_size_MHz": 2.95, "highest_NQR_line_MHz": 2.47}, "N5": {"Vzz_1e21_V_per_m2": -5.15, "asymmetry": 0.47, "Vzz_axis": "at 89° to the line to its nearest atom, an H", "isotope": "14N", "quadrupole_coupling_size_MHz": 2.54, "highest_NQR_line_MHz": 2.2}, "N6": {"Vzz_1e21_V_per_m2": -7.28, "asymmetry": 0.27, "Vzz_axis": "at 88° to the line to its nearest atom, an H", "isotope": "14N", "quadrupole_coupling_size_MHz": 3.6, "highest_NQR_line_MHz": 2.95}, "N7": {"Vzz_1e21_V_per_m2": -8.29, "asymmetry": 0.12, "Vzz_axis": "at 88° to its shortest bond (to C)", "isotope": "14N", "quadrupole_coupling_size_MHz": 4.1, "highest_NQR_line_MHz": 3.2}, "N8": {"Vzz_1e21_V_per_m2": -6.9, "asymmetry": 0.49, "Vzz_axis": "at 89° to the line to its nearest atom, an H", "isotope": "14N", "quadrupole_coupling_size_MHz": 3.41, "highest_NQR_line_MHz": 2.98}}}, "structure": {"cell": {"a": 7.437, "b": 8.992, "c": 10.314, "alpha": 86.31, "beta": 78.66, "gamma": 79.66}, "sites": [["C", "1a", 0, 0, 0], ["C", "1a", -0.007, 0.6108, 0.3352], ["C", "1a", 0.1513, 0.6359, 0.5136], ["C", "1a", 0.1747, 0.5912, 0.6525], ["C", "1a", 0.3104, 0.2122, 0.136], ["C", "1a", 0.3247, 0.2358, 0.3757], ["C", "1a", 0.3799, 0.5867, 0.9864], ["C", "1a", 0.3837, 0.1331, 0.2563], ["C", "1a", 0.4008, 0.3237, 0.9129], ["C", "1a", 0.4465, 0.9215, 0.6554], ["C", "1a", 0.4792, 0.4712, 0.8853], ["C", "1a", 0.4753, 0.2206, 0.7949], ["C", "1a", 0.4813, 0.3284, 0.3583], ["C", "1a", 0.6032, 0.9709, 0.7103], ["C", "1a", 0.6546, 0.2107, 0.3141], ["C", "1a", 0.6929, 0.0009, 0.1561], ["C", "1a", 0.7334, 0.8337, 0.7526], ["C", "1a", 0.8345, 0.5351, 0.3129], ["C", "1a", 0.9059, 0.9802, 0.1434], ["C", "1a", 0.9411, 0.7806, 0.3113], ["C", "1a", 0.9459, 0.156, 0.9427], ["H", "1a", -0.0082, 0.2804, 0.7729], ["H", "1a", 0.0522, 0.7519, 0.1163], ["H", "1a", 0.0495, 0.5586, 0.7131], ["H", "1a", 0.1087, -0.0169, 0.5996], ["H", "1a", 0.1197, 0.5694, 0.2639], ["H", "1a", 0.1447, 0.1073, 0.7788], ["H", "1a", 0.1512, 0.9745, 0.9912], ["H", "1a", 0.2116, 0.6849, 0.6981], ["H", "1a", 0.1865, 0.302, 0.3777], ["H", "1a", 0.2495, 0.3481, 0.9213], ["H", "1a", 0.2875, 0.4941, 0.6493], ["H", "1a", 0.3214, 0.1663, 0.4665], ["H", "1a", 0.3285, 0.0273, 0.2745], ["H", "1a", 0.4308, 0.7378, 0.1085], ["H", "1a", 0.4039, 0.81, 0.501], ["H", "1a", 0.4554, 0.5177, 0.7886], ["H", "1a", 0.4663, 0.4172, 0.2814], ["H", "1a", 0.4873, 0.381, 0.4491], ["H", "1a", 0.5337, 0.0328, 0.9132], ["H", "1a", 0.5759, 0.2364, 0.0461], ["H", "1a", 0.6287, 0.6265, 0.0232], ["H", "1a", 0.6288, 0.4497, 0.8827], ["H", "1a", 0.6327, 0.8494, 0.4899], ["H", "1a", 0.6651, 0.7755, 0.8392], ["H", "1a", 0.6815, 0.0322, 0.6301], ["H", "1a", 0.7064, 0.151, 0.3988], ["H", "1a", 0.7043, 0.581, 0.378], ["H", "1a", 0.7223, 0.3272, 0.6242], ["H", "1a", 0.7664, 0.2578, 0.25], ["H", "1a", 0.7804, 0.7552, 0.6719], ["H", "1a", 0.8556, 0.8691, 0.7763], ["H", "1a", 0.8166, 0.5509, 0.2103], ["H", "1a", 0.875, 0.4336, 0.9833], ["H", "1a", 0.868, 0.4145, 0.3352], ["H", "1a", 0.9146, 0.2292, 0.5786], ["H", "1a", 0.9444, 0.0597, 0.2038], ["H", "1a", 0.9638, 0.9178, 0.9399], ["H", "1a", 0.9539, 0.4995, 0.5244], ["H", "1a", 0.998, 0.5591, 0.9732], ["H", "1a", 0.9891, 0.9691, 0.4933], ["O", "1a", 0.0215, 0.0404, 0.5481], ["O", "1a", 0.1426, 0.2356, 0.1356], ["O", "1a", 0.2068, 0.6182, 0.0087], ["O", "1a", 0.2459, 0.7207, 0.4413], ["O", "1a", 0.2828, 0.9382, 0.7173], ["O", "1a", 0.4798, 0.2743, 0.6808], ["O", "1a", 0.6243, 0.9237, 0.0896], ["O", "1a", 0.8145, 0.2479, 0.0019], ["O", "1a", 0.8587, 0.8676, 0.4012], ["O", "1a", 0.8544, 0.332, 0.6053], ["O", "1a", 0.8786, 0.54, 0.9591], ["N", "1a", 0.0226, 0.5775, 0.4687], ["N", "1a", 0.0435, 0.189, 0.8255], ["N", "1a", 0.4399, 0.2535, 0.0363], ["N", "1a", 0.4867, 0.6513, 0.0472], ["N", "1a", 0.4986, 0.8564, 0.5393], ["N", "1a", 0.532, 0.0732, 0.819], ["N", "1a", 0.587, 0.1044, 0.2396], ["N", "1a", 0.9756, 0.8269, 0.1854]], "relaxed_in": "r²SCAN+rVV10", "starting_structure": "a measured one from the Crystallography Open Database"}, "ground_state": {"method": "r²SCAN+rVV10", "program": "dft", "energy_above_hull_meV_per_atom": 109, "magnetic_order": "none"}, "notes_on_the_results": {"notes": ["By Löwdin's projections, N1's p orbital along the axis of Vzz holds 1.61 electrons, and the two across it 1.24 each on average; N3's p orbital along the axis of Vzz holds 1.62 electrons, and the two across it 1.24 each on average; N7's p orbital along the axis of Vzz holds 1.57 electrons, and the two across it 1.18 each on average. These counts move charge from anions to cations, so they compare only between sites with like neighbours, and to about 0.03 electron. In our tests such counts followed large changes of a gradient, but not always those of about 10%.", "Where the asymmetry is near 1, Vzz's sign and axis say little.", "The remaining notes are on the crystal's structure and ground state.", "Its volume ends 5% smaller than in the measured structure from which it began. The calculation leaves out thermal and zero-point expansion."]}, "run_times": {"this_property": ["r²SCAN+rVV10 single point with electric field gradients (80 atoms, 60 k-points): 65 s on 16 vCPUs (Intel Xeon).", "r²SCAN+rVV10 single point (80 atoms, 60 k-points): 2.1 min on 16 vCPUs (Intel Xeon).", "Together these used 52 vCPU-minutes."]}}